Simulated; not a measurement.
{"formula": "Sr2ZrO4", "space_group": "I4/mmm", "property": "orbital make-up of the electronic states", "method": {"name": "r²SCAN, with Löwdin's projections of the states", "program": "our DFT code", "known_error": "In our tests on 61 crystals, our DFT code and VASP agreed within 0.05 eV on a centre and 1 point on a share nine times in ten, but another choice of orbitals often changes a share by 10 to 60% of itself, and typically moves a centre by 0.1 eV, or by 0.3 for an early metal's d and 0.7 for a metal's p."}, "notes": ["Our DFT code projects the states on free atoms' orbitals, made orthogonal by Löwdin's method, and our own script averages over energy, so counts and shares are approximate.", "A shell's centre is the mean energy of the middle 80% of its filled states, over all its element's atoms, and its marks are the means around their 10% and 90% points. Its count includes its share of the bonds, so a formally empty shell has one too.", "What a shell has below the lowest energy that is counted, as in the 2s bands of N, O and F, is left out, so its count can be short.", "Energies are from the valence-band top, and states are counted down to −12 eV. A shell may have gaps between its marks, so its centre is a mean and needn't be a level. Weight in a distant band can pull a mark far out, and the centre too.", "The shares of the highest filled and the lowest empty state are means over any states that are degenerate with them. Those within 0.3 eV can differ, since a flatter band nearby can outweigh that state.", "The rest of the states lies in shells that aren't named, such as most elements' outer s, or in no orbital, as between the atoms. Most metals' empty p shells aren't projected on, so their neighbours' counts and shares take in part of that weight.", "The empty d shell of Sr is projected on for the shares, and not for the counts.", "The d shell of Sr is wide enough to take in part of the neighbours' states, so its weight in the filled states can be too high.", "The remaining notes are on the crystal's structure and ground state.", "The gap in r²SCAN is typically 20 to 30% too narrow, by our tests."], "caution": "The crystal's structure or ground state is in some doubt; see the notes after the results.", "structure": {"cell": {"a": 4.12, "c": 12.752}, "sites": [["Sr", "4e", 0, 0, 0.3528], ["Zr", "2a", 0, 0, 0], ["O", "4c", 0, 0.5, 0], ["O", "4e", 0, 0, 0.1653]], "relaxed_in": "r²SCAN", "starting_structure": "a calculated one from the Materials Project"}, "values": {"filled_shells": {"Zr 4d": {"electrons_per_atom": 1.8, "centre_eV": -2.87, "lower_mark_eV": -4.0, "upper_mark_eV": -1.5}, "O 2p": {"electrons_per_atom": 5.2, "centre_eV": -1.55, "lower_mark_eV": -3.3, "upper_mark_eV": -0.4}}, "shares_within_0.3_eV_of_the_valence_band_top_percent": {"O 2p": 94, "Sr 4d": 4, "the rest": 2}, "shares_within_0.3_eV_of_the_conduction_band_bottom_percent": {"Zr 4d": 87, "Sr 4d": 10, "O 2p": 2, "the rest": 1}, "shares_of_the_highest_filled_state_percent": {"O 2p": 98, "the rest": 1}, "shares_of_the_lowest_empty_state_percent": {"Zr 4d": 89, "Sr 4d": 11, "the rest": 1}}, "ground_state": {"method": "r²SCAN", "program": "our DFT code", "energy_above_hull_meV_per_atom": 34, "magnetic_order": "none"}, "notes_on_the_results": {"notes": ["The remaining notes are on the crystal's structure and ground state.", "Another structure of this formula, one built by analogy in space group P4_2/ncm, lies 20 meV per atom below the crystal."]}, "run_times": {"this_property": ["Our DFT code, r²SCAN single point with density of states, 2 runs (7 atoms, 7×7×7 k-mesh, 14×14×14 k-mesh for the density of states): 8 s each on 16 vCPUs (AMD EPYC).", "Of these, the runs added for the analysis of the shells (methods run: r²SCAN) used 2.1 vCPU-minutes.", "Of these, the runs added for the analysis of the band edges (methods run: r²SCAN) used 2.1 vCPU-minutes.", "A calculation may also rest on runs that weren't added for it."]}}